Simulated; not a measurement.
{"material": "AlN with Ca on 6.25% of the cation sites and compensating vacancies on 2.08% of the N sites, stress-free", "series": ["AlN with 3 X on cation sites and 1 anion vacancy, in a cell of 48 formula units, stress-free: the element X changes", "Wurtzites with 3 Ca on cation sites and 1 anion vacancy, in a cell of 48 formula units, stress-free: the host changes", "AlN with 3n Ca on cation sites and n anion vacancies, in a cell of 48 formula units, stress-free: the number n changes"], "method": "Plane-wave PAW DFT in our DFT code, with static nuclei, in a neutral periodic cell of 48 formula units, Al45Ca3N47. Structures were searched with the learned potential PET-MAD, which also proposed the steps, and relaxed on r²SCAN+rVV10's forces at the k-point (¼, ¼, ¼). Values in r²SCAN, PBEsol and LDA are each relaxed again in that functional, on its own lattice, and HSE06's are single points on the r²SCAN+rVV10 structures. Energies, gaps and charges are taken on four k-points that include Γ, after a search for lower electronic states, which also tries spin in the main method, and in the others if the gap is narrow. A gap is between the last filled and the first empty level there, a defect's included. The smooth cutoff is centred at 570 eV, or 510 eV in HSE06. The cell's size and c/a are free, and it keeps its hexagonal shape. The cations are in one fixed quasi-random arrangement. Coordinations are Hoppe's effective ones, with their weighted bond lengths. The dopants' and vacancies' sites aren't searched again in the reversed state, so it can differ in energy. Uniform reversal is a climbing elastic band on which the columns of atoms along c are held in step. The atoms are otherwise free. A barrier is its top over the starting state. That top wasn't tested for a second unstable direction, so a lower way may lie beside it. The polarisation is half the charge that a reversal moves along c, by Berry phases. Those phases, and the images' and the reversed state's energies, are at (¼, ¼, ¼). The steepest slope is the field along c at which the band's own path would run downhill throughout. Nothing is relaxed in a field, so it only estimates the intrinsic coercive field. Real films switch by nuclei and moving walls, at lower fields. The free path holds no atoms, and its barrier depends on the cell's size. It was searched with PET-MAD, on which its way between the saddles rests. The other methods have only the saddle that is highest in the main one.", "known_errors": ["The checks against measurements give mean differences, for r²SCAN+rVV10 unless another method is named. Our marks were set beforehand. A value's is in brackets, and changes between compositions or stresses have to be within 50% of their size, with 80% going the right way.", "The polarisation, against the remanent one of AlScN, AlBN, AlYN, AlGdN, GaScN and ZnMgO films: 7% off on 15 values (mark 10%); the changes are 37% off; 6 of 6 go the right way. This met our marks.", "The steepest slope of a uniform reversal's energy against its polarisation, in stress-free cells, against alloy films' coercive fields: 4.0 times as large on 9 values (mark 50%). This missed our marks. In clamped AlScN it's 6 times. Films switch by nuclei and moving walls.", "That slope's relative changes, against those of coercive fields: the changes are 39% off; 12 of 14 go the right way. This met our marks.", "Barriers have no measured values. Other dopants weren't checked, nor the effects of vacancies.", "VASP's r²SCAN+rVV10 differs by 1% on 6 barriers (of 228 meV per formula unit on average).", "In undoped crystals, on 24 barriers (of 409 meV per formula unit on average), the differences from the RPA are 3% for r²SCAN+rVV10, 4% for r²SCAN, 8% for PBEsol, 4% for LDA and 2% for HSE06.", "The free path is searched twice, the second time harder, and the lower sound one is kept. ", "Our DFT code warns that the Berry phases' mesh is coarse, but 2×2×4 k-points changed 7 polarisations by 0.2% at most.", "Another quasi-random arrangement of the dopants changed 12 uniform barriers by 4% on average, and 19 meV per formula unit at most."], "starting_state": {"r²SCAN+rVV10": {"a_A": 3.148, "c_A": 4.995, "c_over_a": 1.587, "mean_u": 0.388, "least_and_most_buckling_of_a_column_A": [0.1, 0.66], "volume_per_cation_site_A3": 21.43, "by_element": {"Al": {"coordination": 3.9, "bond_A": 1.89, "bader_charge_e": 2.49}, "Ca": {"coordination": 3.6, "bond_A": 2.246, "bader_charge_e": 1.42}, "N": {"coordination": 3.8, "bond_A": 1.894, "bader_charge_e": -2.48}}}, "gap_eV": {"r²SCAN+rVV10": 1.95, "HSE06": 2.69}}, "uniform_reversal": {"by the layered hexagonal structure": {"motion": "Each buckled layer flattens, and buckles the other way.", "barrier_meV_per_formula_unit": {"r²SCAN+rVV10": 188.3, "r²SCAN": 196.3, "PBEsol": 156.8, "LDA": 155.2, "HSE06": 186.5}, "polarisation_uC_per_cm2": {"r²SCAN+rVV10": 124.4, "r²SCAN": 124.4, "PBEsol": 123.3, "LDA": 125.1}, "steepest_slope_as_a_field_there_and_back_MV_per_cm": {"r²SCAN+rVV10": [28.1, 29.0], "r²SCAN": [29.1, 29.8], "PBEsol": [24.0, 24.5], "LDA": [24.4, 25.2]}, "reversed_state's_energy_meV_per_formula_unit": {"r²SCAN+rVV10": -3.3, "r²SCAN": -3.8, "PBEsol": -3.5, "LDA": -3.2}, "r²SCAN+rVV10": {"anions'_mean_travel_against_the_cations_A": 1.135, "effective_charge_of_an_anion_over_that_travel_e": -2.99, "images": {"charge_switched_uC_per_cm2": [0.0, 7.2, 18.4, 35.2, 59.5, 91.8, 126.6, 157.6, 190.3, 214.7, 231.4, 242.3, 248.8], "energy_meV_per_formula_unit": [0.0, 14.6, 55.7, 113.3, 165.3, 184.8, 181.9, 188.3, 166.7, 110.9, 50.7, 9.8, -3.3], "largest_force_left_eV_per_A": 0.05}}, "top": {"r²SCAN+rVV10": {"a_A": 3.308, "c_A": 4.291, "c_over_a": 1.297, "mean_u": 0.5291, "least_and_most_buckling_of_a_column_A": [-0.16, -0.01], "volume_per_cation_site_A3": 20.33, "by_element": {"Al": {"coordination": 4.2, "bond_A": 1.929, "bader_charge_e": 2.51}, "Ca": {"coordination": 4.4, "bond_A": 2.219, "bader_charge_e": 1.39}, "N": {"coordination": 4.2, "bond_A": 1.934, "bader_charge_e": -2.5}}}, "gap_eV": {"r²SCAN+rVV10": 1.52, "HSE06": 2.19}}}}, "lowest_free_path_found": {"search": "PET-MAD relaxed 10 paths, towards 1 reversed state. The one that was kept, by its r²SCAN+rVV10 top, began as the route by the layered hexagonal structure, taken by single columns. It has 22 high summits in PET-MAD, of which r²SCAN+rVV10 refined 1.", "barrier_meV_per_formula_unit": {"r²SCAN+rVV10": 74.6, "r²SCAN": 71.7, "PBEsol": 72.7, "LDA": 75.5, "HSE06": 71.9}, "r²SCAN+rVV10": {"barrier_eV_per_cell": 3.58, "barrier_over_the_lowest_uniform_one": 0.4, "columns_at_the_top": {"under a fifth of the way": 10, "on their way": 2, "over four fifths of the way": 12}}, "top": {"r²SCAN+rVV10": {"a_A": 3.156, "c_A": 5.046, "c_over_a": 1.599, "mean_u": 0.5126, "least_and_most_buckling_of_a_column_A": [-0.67, 0.68], "volume_per_cation_site_A3": 21.77, "by_element": {"Al": {"coordination": 3.9, "bond_A": 1.887, "bader_charge_e": 2.49}, "Ca": {"coordination": 3.7, "bond_A": 2.256, "bader_charge_e": 1.43}, "N": {"coordination": 3.8, "bond_A": 1.892, "bader_charge_e": -2.48}}}, "gap_eV": {"r²SCAN+rVV10": 1.96, "HSE06": 2.7}}}, "changes": {"from": "AlN, stress-free", "the barrier to uniform reversal by the layered hexagonal structure, in meV per formula unit": {"r²SCAN+rVV10": -37.9, "r²SCAN": -38.5, "PBEsol": -37.7, "LDA": -38.9, "HSE06": -37.1, "methods_agree_on_the_sign": "yes"}, "the barrier on the lowest free path found, in meV per formula unit": {"r²SCAN+rVV10": -20.4, "r²SCAN": -19.7, "PBEsol": -19.8, "LDA": -20.5, "HSE06": -20.1, "methods_agree_on_the_sign": "yes"}, "the polarisation that reverses by the layered hexagonal structure, in μC/cm²": {"r²SCAN+rVV10": -10.6, "r²SCAN": -10.3, "PBEsol": -10.5, "LDA": -10.9, "methods_agree_on_the_sign": "yes"}}, "r²SCAN+rVV10_structure_at_the_top_by_the_layered_hexagonal_structure": {"cell_A": [[9.924, 0.0, 0.0], [0.0, 11.459, 0.0], [0.0, 0.0, 8.581]], "fractional_positions": {"Al": "0.0009 0.9998 0.9687; 0.1642 0.2526 0.9669; 0.0019 0.1669 0.2148; 0.1651 0.4174 0.2181; 0.9968 0.9994 0.4603; 0.1640 0.2546 0.4625; 0.0049 0.1623 0.7144; 0.1678 0.4169 0.7106; 0.0027 0.5014 0.9613; 0.1638 0.7498 0.9668; 0.9998 0.6656 0.2133; 0.1633 0.9139 0.2153; 0.9942 0.4995 0.4682; 0.1605 0.7455 0.4618; 0.0013 0.6664 0.7156; 0.1622 0.9144 0.7134; 0.3282 0.0013 0.9656; 0.5001 0.2474 0.9614; 0.3306 0.1692 0.2107; 0.4927 0.4093 0.2175; 0.4990 0.2527 0.4676; 0.3316 0.1706 0.7179; 0.3295 0.4994 0.9605; 0.4886 0.7500 0.9630; 0.3253 0.6649 0.2129; 0.4943 0.9189 0.2080; 0.3313 0.5001 0.4677; 0.4921 0.7474 0.4636; 0.3249 0.6678 0.7157; 0.4987 0.9189 0.7205; 0.6663 0.9984 0.9690; 0.8308 0.2390 0.9605; 0.6639 0.1647 0.2183; 0.8405 0.4056 0.2023; 0.6687 0.9953 0.4607; 0.8314 0.2447 0.4695; 0.6641 0.1590 0.7115; 0.8626 0.3974 0.7251; 0.6660 0.4944 0.0054; 0.8387 0.7520 0.9601; 0.8368 0.9203 0.2132; 0.6705 0.4941 0.4369; 0.8412 0.7540 0.4694; 0.6650 0.6970 0.7128; 0.8359 0.9232 0.7165", "Ca": "0.3330 0.0013 0.4670; 0.5272 0.4326 0.7169; 0.6659 0.6744 0.2100", "N": "0.9997 0.0039 0.2256; 0.1640 0.2522 0.2265; 0.0006 0.1664 0.4789; 0.1595 0.4197 0.4751; 0.0012 0.0011 0.7342; 0.1614 0.2538 0.7329; 0.9992 0.1670 0.9807; 0.1639 0.4183 0.9841; 0.9921 0.4969 0.2282; 0.1624 0.7452 0.2259; 0.9976 0.6608 0.4834; 0.1432 0.9038 0.4776; 0.0039 0.4997 0.7317; 0.1623 0.7500 0.7333; 0.9974 0.6640 0.9762; 0.1619 0.9135 0.9822; 0.3293 0.0034 0.2095; 0.4983 0.2456 0.2282; 0.3302 0.1915 0.4847; 0.5045 0.4202 0.4618; 0.3280 0.0005 0.7426; 0.5044 0.2393 0.7314; 0.3303 0.1719 0.9755; 0.5003 0.4180 0.9905; 0.3303 0.4996 0.2316; 0.4745 0.7590 0.2285; 0.3276 0.6660 0.4816; 0.5218 0.9034 0.4876; 0.3215 0.5049 0.7273; 0.4908 0.7515 0.7341; 0.3276 0.6639 0.9777; 0.5002 0.9154 0.9748; 0.6660 0.9974 0.2245; 0.8351 0.2480 0.2320; 0.6655 0.1631 0.4748; 0.8248 0.4146 0.5061; 0.6684 0.9980 0.7357; 0.8344 0.2382 0.7281; 0.6665 0.1647 0.9849; 0.8277 0.4128 0.9545; 0.6761 0.4782 0.2220; 0.8543 0.7616 0.2350; 0.6651 0.6511 0.5076; 0.8337 0.9200 0.4814; 0.8384 0.7571 0.7252; 0.6673 0.6554 0.9516; 0.8337 0.9160 0.9785"}}, "run_times": ["one route's r²SCAN+rVV10 relaxations and elastic bands in our DFT code, with starts and steps from PET-MAD (95 atoms): 537 s on 8 vCPUs (AMD EPYC 9755).", "a search for paths with PET-MAD, and its r²SCAN+rVV10 saddles in our DFT code, 2 runs (95 atoms): 2,337 to 3,825 s each on 16 vCPUs (Intel Xeon 6975P-C).", "r²SCAN+rVV10 single points in our DFT code, with a search for lower electronic states and Bader charges (95 atoms): 433 s on 8 vCPUs (AMD EPYC 9755).", "the phases, bands and saddle relaxed again in r²SCAN, in our DFT code, with steps from PET-MAD (95 atoms): 407 s on 8 vCPUs (AMD EPYC 9755).", "r²SCAN single points in our DFT code, with a search for lower electronic states (95 atoms): 123 s on 8 vCPUs (AMD EPYC 9755).", "the phases, bands and saddle relaxed again in PBEsol, in our DFT code, with steps from PET-MAD (95 atoms): 358 s on 8 vCPUs (AMD EPYC 9755).", "PBEsol single points in our DFT code, with a search for lower electronic states (95 atoms): 120 s on 8 vCPUs (AMD EPYC 9755).", "the phases, bands and saddle relaxed again in LDA, in our DFT code, with steps from PET-MAD (95 atoms): 390 s on 8 vCPUs (AMD EPYC 9755).", "LDA single points in our DFT code, with a search for lower electronic states (95 atoms): 134 s on 8 vCPUs (AMD EPYC 9755).", "HSE06 single points in our DFT code, with a search for lower electronic states (95 atoms): 49 s on one H100.", "r²SCAN+rVV10 single points in our DFT code, with a search for lower electronic states and Berry phases (95 atoms): 139 s on 8 vCPUs (AMD EPYC 9755).", "r²SCAN single points in our DFT code, with a search for lower electronic states and Berry phases (95 atoms): 147 s on 8 vCPUs (AMD EPYC 9755).", "PBEsol single points in our DFT code, with a search for lower electronic states and Berry phases (95 atoms): 80 s on 8 vCPUs (AMD EPYC 9755).", "LDA single points in our DFT code, with a search for lower electronic states and Berry phases (95 atoms): 95 s on 8 vCPUs (AMD EPYC 9755)."]}